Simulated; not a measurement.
{"formula": "TaNb2Ru", "space_group": "F-43m", "property": "Bader charges", "method": {"name": "r²SCAN, with Bader's analysis of the density", "program": "our DFT code", "known_error": "In our tests on over 100 crystals, our DFT code's and VASP's mean charges of an element differed by 0.01 e in the median, and by about 0.3 e at most, in perchlorates, where our DFT code's match a calculation with all the electrons."}, "notes": ["Sites are numbered by element in the order of the structure's list, and are given only where an element's atoms differ by 0.05 e or more.", "A Bader charge is not an oxidation state: in a salt it's usually smaller, and in an alloy it also counts how the atoms share the space.", "Our own script averages the atoms' charges, and gives any maximum of the density on a bond between two like atoms of a non-metal or metalloid to those atoms.", "Electrons between the atoms, as in an electride, count as an atom's unless the density has a maximum there.", "The values leave out spin–orbit coupling."], "values": {"mean_charges_e": {"Ta": 0.6, "Nb": 0.43, "Ru": -1.46}, "charges_of_unlike_sites_e": {"Nb1": 0.74, "Nb2": 0.12}, "mean_basin_volumes_Å3": {"Ta": 15.8, "Nb": 15.4, "Ru": 19.9}}, "structure": {"cell": {"a": 6.428}, "sites": [["Ta", "4a", 0, 0, 0], ["Nb", "4b", 0.5, 0.5, 0.5], ["Nb", "4c", 0.25, 0.25, 0.25], ["Ru", "4d", 0.75, 0.75, 0.75]], "relaxed_in": "r²SCAN", "starting_structure": "a calculated one from the Open Quantum Materials Database"}, "ground_state": {"method": "r²SCAN", "program": "our DFT code", "energy_above_hull_meV_per_atom": 18, "magnetic_order": "none"}, "run_times": {"this_property": ["Our DFT code, r²SCAN single point with Bader charges (4 atoms, 15×15×15 k-mesh): 14 s on 4 vCPUs (AMD EPYC)."]}}